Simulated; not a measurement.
{"formula": "In(SeO3)F", "space_group": "P2_1/m", "property": "lattice thermal conductivity", "of": {"temperature_K": 300}, "method": {"name": "harmonic phonons by finite displacements in r²SCAN", "program": "Our DFT code for the forces and phonopy 4.13 for the interpolation, with our own scripts for the force constants and sums", "known_error": "In our tests of r²SCAN, 11 of 136 crystals with a measured structure had an imaginary mode, and in 7 crystals whose lowest mode was at 20i to 73i cm⁻¹, VASP's lay within 9 cm⁻¹ of it."}, "notes": ["Wavevectors q are in the reciprocal axes of the conventional cell.", "The remaining notes are on the crystal's structure and ground state.", "The gap in r²SCAN is typically 20 to 30% too narrow, by our tests."], "caution": "Some of these results are doubtful; see the notes after them.", "values": {"conductivity_W_per_m_K": null}, "structure": {"cell": {"a": 4.235, "b": 6.757, "c": 6.336, "beta": 95.54}, "sites": [["In", "2e", 0.0451, 0.25, 0.1266], ["Se", "2e", 0.8296, 0.25, 0.637], ["O", "2e", 0.1155, 0.25, 0.4714], ["O", "4f", 0.0421, 0.5722, 0.1787], ["F", "2e", 0.5433, 0.25, 0.1364]], "relaxed_in": "r²SCAN", "starting_structure": "a calculated one, made by putting other elements into a structure from the Materials Project or the Crystallography Open Database and relaxing it with the learned potential PET-OMat"}, "ground_state": {"method": "r²SCAN", "program": "our DFT code", "energy_above_hull_meV_per_atom": 10, "magnetic_order": "none"}, "notes_on_the_results": {"notes": ["No conductivity was calculated, since the Boltzmann equation needs every phonon to be real.", "There are imaginary modes at 3 of the 10 wavevectors that were calculated. The lowest calculated mode is 47i cm⁻¹ at q = (1/2, 0, 0). It has 48% of its kinetic energy on O, 32% on F and 20% on Se. F moves furthest. So the crystal would distort at 0 K, unless zero-point motion prevents it. Heat can make such a structure stable, which harmonic phonons can't show.", "The remaining notes are on the crystal's structure and ground state.", "The crystal lies 10 meV per atom above another structure of this formula, one from OQMD in space group P-1."]}, "run_times": {"this_property": ["Our DFT code, r²SCAN single point, 92 runs: from 13 s (12 atoms, 64 k-points) to 61 s (24 atoms, 32 k-points) on 4 vCPUs (AMD EPYC), summing to 49 min.", "Our DFT code, r²SCAN single point, 36 runs (48 atoms, 16 k-points): 17 to 25 s each on 16 vCPUs (AMD EPYC), summing to 12 min.", "Our DFT code, r²SCAN DFPT permittivity and Born charges with their ground state (12 atoms, 48 k-points, further k-points of its own for the field's response): 11 s on 16 vCPUs (AMD EPYC).", "phonopy, phonon spectrum and thermal properties from given force constants (12 atoms): 8 s on 4 vCPUs (Intel Xeon).", "phonopy, phonon density of states from given force constants (12 atoms): 3 s on 4 vCPUs (Intel Xeon).", "Together these used 6.7 vCPU-hours."]}}